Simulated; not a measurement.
{"compound": "Ir(C8H13O3)3", "formula": "C24H39IrO9", "g_per_mol": 663.8, "ligands_with_charges_guessed_from_their_bond_lengths": {"C8H13O3": "CC([O-])=CC(=O)OC(C)(C)C, bound by 2 O in the start"}, "crystal": "This packing is hypothetical. The start is the measured structure of Fe(C8H13O3)3 (at 173 K, Urs et al., 2000, doi:10.1107/S010827010001249X; COD 2011456), with its Fe replaced by Ir. A real crystal of the compound, if there is one, may pack or join in another way, which would probably make it less volatile. As it's used here, it's in P2_1/c and is made of molecules, with 4 C24H39IrO9 in a primitive cell.", "method": "Plane-wave PAW DFT in VASP 6.6.1, at 520 eV, without spin–orbit coupling. rev-vdW-DF2 relaxed the crystal, with its cell and in its starting symmetry unless a mode at Γ proved clearly unstable, and the free molecule. r²SCAN-D4, r²SCAN+rVV10 and, in all but the dearest crystals, PBE0-D4 are single points on those structures. The compound is taken to stay this crystal and to evaporate whole: melting, other crystal forms, the loss of a ligand and decomposition weren't calculated, so a value doesn't show that it can be sublimed. Each molecule is in a cube that keeps it over 9 Å from its images, with a dipole correction. The crystal's k-mesh is 2×1×1 for its energies, in a primitive cell of 9.5×16.1×17.6 Å, and repeats over at least 10.5 Å for its relaxation. PBE0's exact exchange is cut off at 7 Å in both phases. No larger or smaller molecule was tried in the vapour. Its vibrations weren't calculated, so it has no vapour pressure, and the crystal's stability is untested.", "known_errors": ["In a check against measurements, rev-vdW-DF2 met our marks for enthalpies and temperatures, but missed our mark for changes between like compounds. They're mostly halides, carbonyls, cyclopentadienyls and β-diketonates, with no amide or alkoxide. Some vibrations, single points and gases' shapes were redone after its first scores.", "On 69 measured crystals the enthalpy's mean error was 13% in rev-vdW-DF2, 13% in r²SCAN-D4, 19% in r²SCAN+rVV10 and 11% in PBE0-D4, with biases of +8%, +3%, +17% and +3%. Part of that is the measurements', as two of one compound differ by 13% on average, in the 39 that have several. In rev-vdW-DF2 the change between 92 like pairs was off by 14 kJ/mol (81% of its mean size), with the right sign in 40 of the 53 changes of 10 kJ/mol or more.", "On 29, the kelvins at which a measured pressure is reached were off by 8%, 12%, 8% and 12%, in that order of methods, and the pressures by a mean 1.0, 1.6, 1.0 and 1.7 powers of ten. For the 16 metal-organics, hypothetical packings included, log10 of the calculated pressure over the measured one averaged +1.2, +1.9, +0.1 and +2.4, and 9 M(acac)3's entropies of sublimation were 12 to 20% too high, which r²SCAN+rVV10's high enthalpies offset.", "Hypothetical packings were off by 24% in 25 enthalpies and 15% in 6 temperatures, in rev-vdW-DF2. The worst temperature, ZrBr4's, was off by -44%.", "A second DFT program, our DFT code, repeated 44 early crystals' static energies on the same structures. It differed by a mean 1.5% in r²SCAN+rVV10, but was always lower in rev-vdW-DF2: by 4 to 7% for compounds with carbon, and by up to 18% for halides.", "In small crystals, 680 eV (six tested) or finer grids (five) moved the static energies by 0.6% at most. Another 3 Å on the least vacuum and the mesh's least repeat (eleven) moved them by up to 0.3%, or 2% in SbI3. A larger cell for the vibrations moved six crystals' entropies by up to 1.6%, and their lowest optical modes by up to 7%, but in 39 whose first cell had forces of over 0.04 eV/Å it moved the entropy by up to 6%, and in 17 of those a low mode by 10 to 58%. ", "For a random 30 early molecules of over 35 atoms, a longer search of the gas's shapes, from another seed, gained at most 0.6 kJ/mol (0.3% of the static energy). "], "spin": {"net_unpaired_electrons": "0", "about": "No other spin of the crystal's own molecule was calculated."}, "sublimation": [{"change": "Ir(C8H13O3)3, crystal → Ir(C8H13O3)3, gas", "static_energy_kJ_per_mol": {"rev-vdW-DF2": 160.7, "r²SCAN-D4": 142.0, "r²SCAN+rVV10": 167.5, "PBE0-D4": 134.8, "range": "32.7 kJ/mol, 22% of their mean size"}, "enthalpy_at_298_K_kJ_per_mol_guessed_as_2RT_less": {"rev-vdW-DF2": 155.7, "r²SCAN-D4": 137.1, "r²SCAN+rVV10": 162.6, "PBE0-D4": 129.8, "range": "32.8 kJ/mol, 22% of their mean size"}}], "parts_of_the_first_static_energy_kJ_per_mol": {"parting_the_rigid_molecules_in_rev-vdW-DF2": 173.5, "their_relaxing_in_the_gas_in_rev-vdW-DF2": -12.9, "the_D4_term_of_r²SCAN-D4": 106.2, "the_D4_term_of_PBE0-D4": 171.6}, "in_rev-vdW-DF2": {"mean_bonds_Å": {"relaxed_crystal": {"Ir–O": 2.024}, "gas": {"Ir–O": 2.022}}, "crystal": {"density_g_per_cm3": 1.675, "short_contacts_between_molecules_Å": {"H···H": 2.02, "O···H": 2.48, "C···H": 2.76}, "space_group": "P2_1/c", "hall_symbol": "-P 2ybc", "cell_Å_and_degrees": [9.463, 16.114, 18.249, 90.0, 108.961, 90.0], "fractional_sites": "Ir 0.9446 0.2523 0.1296; O 0.2078 0.3156 0.9947; O 0.1557 0.0267 0.2049; O 0.1531 0.4112 0.3140; O 0.0965 0.2560 0.0731; O 0.0699 0.1580 0.1913; O 0.0823 0.3327 0.2058; O 0.8208 0.3481 0.0717; O 0.8152 0.1793 0.0444; O 0.8050 0.2367 0.1926; C 0.0938 0.3124 0.0235; C 0.0628 0.0851 0.1625; C 0.0629 0.3527 0.2697; C 0.9815 0.3733 0.9944; C 0.9669 0.0575 0.0897; C 0.9558 0.3193 0.3004; C 0.8559 0.3863 0.0172; C 0.8523 0.1025 0.0375; C 0.8393 0.2654 0.2630; C 0.7429 0.4504 0.9748; C 0.7537 0.0618 0.9646; C 0.7356 0.2359 0.3053; C 0.4175 0.2786 0.1129; C 0.3045 0.1713 0.0086; C 0.4442 0.2937 0.9816; C 0.1716 0.0689 0.3376; C 0.3698 0.1139 0.2782; C 0.3416 0.9645 0.3095; C 0.3531 0.5061 0.3606; C 0.2487 0.4828 0.2181; C 0.3961 0.3683 0.3065; C 0.3441 0.2626 0.0264; C 0.2600 0.0464 0.2838; C 0.2888 0.4412 0.2975; H 0.9955 0.4137 0.9493; H 0.9784 0.9925 0.0762; H 0.9640 0.3401 0.3585; H 0.6643 0.4219 0.9223; H 0.7962 0.5037 0.9567; H 0.6785 0.4718 0.0116; H 0.6359 0.0702 0.9607; H 0.7781 0.9955 0.9627; H 0.7684 0.0921 0.9134; H 0.6207 0.2568 0.2743; H 0.7697 0.2582 0.3654; H 0.7339 0.1676 0.3055; H 0.4263 0.3458 0.1245; H 0.5317 0.2530 0.1310; H 0.3545 0.2499 0.1473; H 0.2347 0.1478 0.0417; H 0.4093 0.1352 0.0246; H 0.2454 0.1621 0.9463; H 0.3879 0.2864 0.9189; H 0.5500 0.2587 0.9990; H 0.4715 0.3597 0.9943; H 0.1105 0.1277 0.3215; H 0.2490 0.0756 0.3970; H 0.0931 0.0184 0.3375; H 0.4172 0.0985 0.2320; H 0.4624 0.1171 0.3334; H 0.3167 0.1751 0.2660; H 0.4277 0.9728 0.3665; H 0.3970 0.9442 0.2680; H 0.2647 0.9155 0.3149; H 0.3703 0.4795 0.4185; H 0.2786 0.5601 0.3526; H 0.4618 0.5275 0.3577; H 0.2104 0.4383 0.1703; H 0.1612 0.5299 0.2122; H 0.3489 0.5149 0.2141; H 0.4183 0.3389 0.3636; H 0.5034 0.3909 0.3029; H 0.3513 0.3218 0.2609"}, "gas": {"Ir(C8H13O3)3": {"search": "The learned potential OrbMol-v2 relaxed 40 shaken starts, with any groups turned, and no other isomer tried. DFT relaxed the shape that it has in the crystal's start, and the potential's lowest. The second ended lower, by 0.4 kJ/mol.", "ligand_atoms_at_bonding_distance": "Ir has 6 O", "dipole_D": 3.51, "structure_Å": "Ir -0.548 -0.524 -0.469; O 2.907 -2.245 1.115; O -2.073 1.320 2.949; O 1.109 2.783 -2.399; O 1.008 -1.094 0.710; O -1.041 0.774 1.017; O 0.679 0.938 -1.173; O -0.048 -1.688 -2.030; O -1.639 -2.057 0.238; O -2.166 0.060 -1.509; C 1.888 -1.918 0.289; C -1.795 0.415 1.984; C 0.248 1.830 -1.980; C 1.942 -2.552 -0.973; C -2.393 -0.849 2.186; C -1.057 1.958 -2.506; C 1.022 -2.421 -2.014; C -2.300 -1.962 1.351; C -2.142 1.114 -2.266; C 1.232 -3.188 -3.294; C -3.021 -3.233 1.720; C -3.466 1.397 -2.928; C 3.202 -0.149 2.394; C 1.840 -2.079 3.341; C 4.314 -2.323 2.981; C 0.007 2.657 2.992; C -2.102 3.297 4.196; C -2.031 3.449 1.690; C 3.051 4.058 -2.667; C 3.266 1.571 -2.396; C 2.580 3.029 -0.426; C 3.031 -1.667 2.476; C -1.520 2.696 2.918; C 2.520 2.825 -1.940; H 2.790 -3.217 -1.126; H -2.998 -0.941 3.087; H -1.210 2.802 -3.176; H 0.361 -3.834 -3.480; H 2.139 -3.804 -3.261; H 1.301 -2.485 -4.138; H -3.719 -3.505 0.913; H -3.576 -3.133 2.660; H -2.295 -4.055 1.811; H -3.764 0.528 -3.535; H -3.426 2.288 -3.565; H -4.240 1.535 -2.157; H 4.005 0.105 1.684; H 3.490 0.234 3.386; H 2.276 0.346 2.080; H 0.912 -1.592 3.019; H 2.042 -1.798 4.387; H 1.703 -3.171 3.302; H 4.207 -3.418 2.992; H 4.532 -1.980 4.003; H 5.162 -2.062 2.332; H 0.331 2.023 3.832; H 0.385 3.676 3.168; H 0.447 2.273 2.064; H -3.201 3.280 4.163; H -1.769 4.340 4.303; H -1.769 2.728 5.076; H -1.761 4.513 1.783; H -3.128 3.379 1.631; H -1.599 3.057 0.760; H 2.484 4.954 -2.372; H 2.961 3.932 -3.756; H 4.110 4.213 -2.417; H 2.925 0.675 -1.862; H 3.124 1.418 -3.477; H 4.342 1.706 -2.209; H 1.949 3.882 -0.132; H 3.618 3.255 -0.135; H 2.249 2.135 0.116"}}}, "run_times": ["r²SCAN single point on a molecule, to choose its spin, in VASP (73 atoms): 83 s on 32 vCPUs (AMD EPYC).", "rev-vdW-DF2 relaxation of a crystal and its cell in VASP (292 atoms): 4,094 s on 32 vCPUs (AMD EPYC).", "single points on a crystal, up to r²SCAN+rVV10, in VASP (292 atoms): 1,174 s on 32 vCPUs (AMD EPYC).", "single points on a crystal, up to PBE0, in VASP (292 atoms): 5,616 s on 32 vCPUs (AMD EPYC).", "rev-vdW-DF2 single point on a molecule in its crystal's shape, in VASP (73 atoms): 513 s on 32 vCPUs (AMD EPYC).", "a search of a molecule's shapes, with the learned potential OrbMol-v2 (73 atoms): 261 s on 8 vCPUs (Intel Xeon).", "rev-vdW-DF2 relaxation of a molecule in VASP, 2 runs (73 atoms): 789 to 1,811 s each on 32 vCPUs (AMD EPYC).", "single points on a molecule, up to r²SCAN+rVV10, in VASP (73 atoms): 661 s on 32 vCPUs (Intel Xeon).", "single points on a molecule, up to PBE0, in VASP (73 atoms): 1,952 s on 32 vCPUs (AMD EPYC)."]}